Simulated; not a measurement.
{"title": "CH₃F breaking the Si–O back bond of (*NH)(*O)₂SiF, on α-cristobalite SiO₂(101) with 4.9 single silanols per nm²", "sort": "cleavage of a back bond", "process": "chemical etching, by neutral molecules or atoms in a vacuum, with no ions, light or solvent", "equation": "(*NH)(*O)₂SiF + CH₃F(g) → (*NH)(*O)SiF₂ + *OCH₃", "notation": "A star marks an atom that is bound to the rest of the solid, a dot a dangling bond, and (g) one molecule or atom in the gas.", "surface": "α-cristobalite SiO₂(101) with 4.9 single silanols per nm². NH took the place of one of the O atoms that bind the reacting atom to the solid. On the reacting Si atom, F took the place of OH.", "molecules": ["CH₃F, fluoromethane"], "series": [{"series": "A molecule breaks one of a surface atom's bonds (the proton's relay: none; the surface: α-cristobalite SiO₂(101) with 4.9 single silanols per nm²; the site: 1; the bond: to *O (a back bond); the atom's end groups: F; the atom's bonds to the solid: 3; the atom's replaced neighbours: 1 NH)", "what_changes": "the etchant", "here": "CH₃F"}, {"series": "A molecule breaks one of a surface atom's bonds (the etchant: CH₃F; the proton's relay: none; the surface: α-cristobalite SiO₂(101) with 4.9 single silanols per nm²; the site: 1; the atom's end groups: F; the atom's bonds to the solid: 3; the atom's replaced neighbours: 1 NH; the kind of bond: one to the solid)", "what_changes": "the bond", "here": "to *O (a back bond)"}, {"series": "A molecule breaks one of a surface atom's bonds (the etchant: CH₃F; the proton's relay: none; the surface: α-cristobalite SiO₂(101) with 4.9 single silanols per nm²; the site: 1; the atom's end groups: F; the atom's bonds to the solid: 3; the kind of bond: one to the solid)", "what_changes": "the atom's replaced neighbours, and where an atom has unlike bonds the one that breaks", "here": "1 NH, bond to *O (a back bond)"}], "method": {"slab": "The slab was cut from the bulk crystal, with two sheets of tetrahedra. Its lowest layers are held at the bulk's places, and their cut bonds are capped with H. Its top was annealed with the learned potential PET-MAD-S 1.6, and r²SCAN+rVV10 then chose among several forms. For this record DFT relaxed all but the 40 held atoms of the slab's 112 (Si₃₂NH₁₆O₆₂F), in a periodic cell of 12.86 by 12.86 Å at 99° (1.63 nm²) that is 25 Å high. The cell's sides and the held atoms' places were set beforehand, with our DFT code, another plane-wave PAW code.", "dft": "Plane-wave PAW DFT in VASP 6.6.1, with a cutoff of 500 eV, the Γ point alone, Gaussian smearing of 0.01 eV and a dipole correction. Each gas is one molecule in a box, at the same cutoff. The PAW datasets are VASP's C_GW_new, F_GW_new, H_GW, N_GW_new, O_GW_new and Si, whose projectors are applied in real space on slabs. Structures were converged on r²SCAN+rVV10's own forces, to 0.03 eV/Å unless a doubt says otherwise, by our optimiser, in which a learned potential only chooses the next point. Each energy is then a single point from a fresh start, with its total moment held at a whole number. Where a closed shell on a slab had orbitals that polarise easily, or a narrow gap, a start with opposed moments was tried too, and a triplet if that won, if the gap was narrow or, in r²SCAN+rVV10, if one atom had filled and empty levels close together. A molecule with a small gap was tried at other total moments. Other methods began from r²SCAN+rVV10's moments, and on a slab kept an open shell's total. The lowest state is given, and that search can miss a lower one. The values in HSE06-D3(BJ), rev-vdW-DF2 and RPBE are such single points on r²SCAN+rVV10's structures, and not those methods' own minima or saddles. RPBE has no dispersion term, so can put a state that dispersion binds, as it does a large adsorbed molecule, far too high. Short launches in RPBE start each run, seed its spins, and print the charges of r²SCAN+rVV10's orbitals, which they then hold still. Their energies and forces, of which VASP can warn, aren't used. HSE06's exact exchange is on VASP's coarser grid (PRECFOCK = Fast), which by an estimate puts about 1% of such cases off by 0.02 to 0.05 eV, or over 10% of a small value.", "search": "Paths were searched with the potential PET-MAD (PET-MAD-S 1.6, learned from r²SCAN without spin), with D3(BJ) added. From 2 choices of reacting atoms it relaxed 165 poses with the bonds half made, tried to climb from 16 of them to saddles, and drove the bonds from 42 other starts, and found 1 path. 2 of the lowest paths were then tried in DFT. The record gives one that runs downhill from the gas if there is one, and otherwise the lowest, preferring those without side reactions. Each saddle has a negative curvature in DFT, and was followed down on both sides. A lower path, or another reaction altogether, may exist. Any barrier between the gas and the path's start wasn't searched for in DFT. Beside those counts, a second search from 30 new starts, with another learned potential, offered DFT one further path. The path that is given came from it. The lowest product was also sought by a second search, from new starts.", "clusters": "A value “on a cluster” is the slab's in HSE06-D3(BJ), plus the named method's less HSE06-D3(BJ)'s on CH9F2NO2Si2, which is cut from each structure around the reacting atoms, with H on its 5 cut bonds. A gas is its own cluster. Those runs are PySCF's, all-electron and scalar-relativistic (X2C), with density fitting and no counterpoise correction. The functionals are in x2c-TZVPPall with added diffuse functions, and the VV10 and rVV10 terms are evaluated on densities that were converged without them. CCSD(T) is on restricted Hartree–Fock orbitals in x2c-TZVPPall, with a frozen core, and without the empty natural orbitals that MP2 and HSE06 hardly fill. MP2 adds those orbitals and the step to x2c-QZVPPall with diffuse functions, without extrapolating. Whatever the cluster leaves out, such as most of a molecule's binding by dispersion, stays the hybrid's. As a test of the cut, the change from r²SCAN+rVV10 to HSE06-D3(BJ) in the barrier differs by 0.11 eV between cluster and slab, or 3% of that value. In six steps of deposition, ωB97M-V's values on a cluster lay a mean 0.07 eV (6%) from its values on the whole slab in our DFT code, mostly binding more, and 0.19 eV (25%) for one adsorption.", "zero_point_terms": "They are harmonic, from the vibrations of 12 atoms at and around the reacting bonds, with all the others held. DFT's are from central differences of 0.03 Å, which soften the turning of an X–H, so that a free H₂'s or HF's reads up to about 200i cm⁻¹. "}, "known_errors": ["Where 17 saddles from the same search were set against experiments, mostly for small molecules on silicon and metals, r²SCAN+rVV10's energy from the gas was off by 0.38 eV on average (70% of their mean size), and too low in 16. Against seven measured activation energies of eliminations from silanes, halodisilanes and germanes in the gas, r²SCAN+rVV10 with zero-point terms was off by 0.18 eV on average (8%), and missed our mark on the changes between like reactions (0.28 eV off, or about 100% of their mean size). On those molecules ωB97M-V (7%) and CCSD(T) (5%) met our marks. The highest step of one atom's removal didn't predict the measured activation energies of eight whole etches of Si and SiO₂, and missed our mark. Three of those, all by halogens or their atoms, had a stage for which no path to a stable product was found, and the other five were off by 0.8 eV on average (about 80%). These checks, and any counts of repeated searches, are from calculations in our DFT code, another code. The quickest 26 of 28 steps that were searched afresh in both codes had the same sort of outcome, though in one a search found only a part of the path. Their r²SCAN+rVV10 barriers and other energies differed by a mean 0.018 eV (under 2%), and by at most 0.05 eV but for two reaction energies (0.13 and 0.28 eV), whose searches probably found different products. The other 2 weren't compared.", "In a random 44 steps with a whole barrier, a harder search from another seed moved that by a mean 0.04 eV (3%), and lowered no highest saddle by over 0.05 eV, but in two it found only a barrier 0.3 or 0.5 eV (5 or 48%) higher. Of eight with a partial or stray path, it lowered one by 1.05 eV (75% of those barriers' mean). Of 11 with no barrier, it gave a saddle in one. ", "Energies are electronic ones, extrapolated to no smearing, with no zero-point, thermal or entropy terms and no spin–orbit coupling. They hold for this slab and coverage, and the slab's size wasn't varied for this case."], "reacting_bonds": {"mechanism_searched": "The reacting Si atom gains F, and the O atom from which it parts gains CH₃.", "site_and_mechanism": "directly", "bonds_to_form": ["Si81–F117", "O78–C113"], "bonds_to_break": ["F117–C113", "Si81–O78"]}, "outcome": "One saddle was found on the path.", "values": [{"quantity": "barrier", "definition": "The energy of the saddle less that of the adsorbed complex. The path itself starts 0.20 eV above the latter, and no barrier between those two was calculated.", "eV": {"r²SCAN+rVV10": 3.3, "CCSD(T) on a cluster": 3.62, "HSE06-D3(BJ)": 3.56, "rev-vdW-DF2": 3.2, "RPBE": 3.62, "ωB97M-V on a cluster": 3.46}, "agreement": "The slab's 3 methods with dispersion span 0.36 eV, or 11% of r²SCAN+rVV10's value.", "zero_point_term_to_add_eV": {"r²SCAN+rVV10": -0.06}}, {"quantity": "saddle's energy from the gas", "definition": "The energy of the saddle less that of the reactants apart. It's negative where the saddle lies below the gas's level.", "eV": {"r²SCAN+rVV10": 2.84, "CCSD(T) on a cluster": 3.21, "HSE06-D3(BJ)": 3.15, "rev-vdW-DF2": 2.78, "RPBE": 3.56, "ωB97M-V on a cluster": 3.05}, "agreement": "The slab's 3 methods with dispersion agree on the sign, and span 0.37 eV, or 13% of r²SCAN+rVV10's value. RPBE, without dispersion, has the same sign as r²SCAN+rVV10.", "zero_point_term_to_add_eV": {"r²SCAN+rVV10": -0.01}}, {"quantity": "reverse barrier", "definition": "The energy of the saddle less that of the path's end.", "eV": {"r²SCAN+rVV10": 1.85, "CCSD(T) on a cluster": 2.15, "HSE06-D3(BJ)": 2.05, "rev-vdW-DF2": 1.67, "RPBE": 1.78, "ωB97M-V on a cluster": 2.0}, "agreement": "The slab's 3 methods with dispersion span 0.38 eV, or 21% of r²SCAN+rVV10's value.", "zero_point_term_to_add_eV": {"r²SCAN+rVV10": -0.12}}, {"quantity": "adsorption energy", "definition": "The energy of the adsorbed complex less that of the reactants apart. It's negative where the gas binds, before it reacts. Only places near the reacting sites were searched.", "eV": {"r²SCAN+rVV10": -0.46, "CCSD(T) on a cluster": -0.41, "HSE06-D3(BJ)": -0.41, "rev-vdW-DF2": -0.42, "RPBE": -0.06, "ωB97M-V on a cluster": -0.41}, "agreement": "The slab's 3 methods with dispersion agree on the sign, and span 0.05 eV, or 11% of r²SCAN+rVV10's value. RPBE, without dispersion, has the same sign as r²SCAN+rVV10.", "zero_point_term_to_add_eV": {"r²SCAN+rVV10": 0.04}}, {"quantity": "reaction energy", "definition": "The energy of the path's end less that of the reactants apart. It's negative where the step releases energy. The product is the minimum in which this path ends, and may not be the lowest.", "eV": {"r²SCAN+rVV10": 0.98, "CCSD(T) on a cluster": 1.06, "HSE06-D3(BJ)": 1.11, "rev-vdW-DF2": 1.11, "RPBE": 1.77, "ωB97M-V on a cluster": 1.05}, "agreement": "The slab's 3 methods with dispersion agree on the sign, and span 0.13 eV, or 13% of r²SCAN+rVV10's value. RPBE, without dispersion, has the same sign as r²SCAN+rVV10.", "zero_point_term_to_add_eV": {"r²SCAN+rVV10": 0.1}}, {"quantity": "reaction energy to the lowest product found", "definition": "The same equation's energy, to the lowest product of a separate search over sites and conformers, which a learned potential proposed and DFT relaxed. No path to that product was calculated. This case's series take this value. Its route or site: directly. In it O57 is bonded to C113 and Si53; Si81 is bonded to F117, F112, O78 and N85; C113 is bonded to H114, H116, H115 and O57; F117 is bonded to Si81.", "eV": {"r²SCAN+rVV10": 0.18, "HSE06-D3(BJ)": 0.35, "rev-vdW-DF2": 0.35, "RPBE": 1.2}, "agreement": "The slab's 3 methods with dispersion agree on the sign, and span 0.17 eV, or 94% of r²SCAN+rVV10's value. RPBE, without dispersion, has the same sign as r²SCAN+rVV10."}], "rate_constants": {"about": "log₁₀ of rates in s⁻¹ over one saddle at one site, by harmonic transition-state theory. Each takes its method's energies, and r²SCAN+rVV10's quantum vibrations of the atoms that the zero-point terms cover, with those under 50 cm⁻¹ raised to that. The spread is that of the methods with dispersion. It isn't the whole error, since tunnelling, other paths, anharmonic motion and the other atoms' entropy are left out. None is given where a barrier is too low for the theory, or from a molecule that the method binds by under 3kT. They haven't been checked against measurements, and aren't rates of growth or etching.", "tables": [{"of": "From the gas over the saddle. It's for a free site and an ideal gas at 1 Torr, and holds while adsorbed molecules mostly desorb again. None is given where they would mostly fill the site.", "rates": [{"celsius": 25, "log10_per_second": {"r²SCAN+rVV10": -46.8, "CCSD(T) on a cluster": -53.1, "HSE06-D3(BJ)": -52.1, "rev-vdW-DF2": -45.8, "RPBE": -59.0, "ωB97M-V on a cluster": -50.3}, "spread_in_decades": 7.3}, {"celsius": 250, "log10_per_second": {"r²SCAN+rVV10": -26.2, "CCSD(T) on a cluster": -29.8, "HSE06-D3(BJ)": -29.2, "rev-vdW-DF2": -25.6, "RPBE": -33.1, "ωB97M-V on a cluster": -28.2}, "spread_in_decades": 4.2}, {"celsius": 600, "log10_per_second": {"r²SCAN+rVV10": -15.0, "CCSD(T) on a cluster": -17.1, "HSE06-D3(BJ)": -16.8, "rev-vdW-DF2": -14.6, "RPBE": -19.1, "ωB97M-V on a cluster": -16.2}, "spread_in_decades": 2.5}]}, {"of": "From the adsorbed complex over the saddle. The molecule can desorb instead, so this doesn't rank gases by how readily they react.", "rates": [{"celsius": 25, "log10_per_second": {"r²SCAN+rVV10": -43.7, "CCSD(T) on a cluster": -49.2, "HSE06-D3(BJ)": -48.2, "rev-vdW-DF2": -42.1, "RPBE": null, "ωB97M-V on a cluster": -46.4}, "spread_in_decades": 7.1}, {"celsius": 250, "log10_per_second": {"r²SCAN+rVV10": -20.3, "CCSD(T) on a cluster": -23.4, "HSE06-D3(BJ)": -22.8, "rev-vdW-DF2": -19.3, "RPBE": null, "ωB97M-V on a cluster": -21.8}, "spread_in_decades": 4.1}, {"celsius": 600, "log10_per_second": {"r²SCAN+rVV10": -7.7, "CCSD(T) on a cluster": -9.6, "HSE06-D3(BJ)": -9.3, "rev-vdW-DF2": -7.2, "RPBE": null, "ωB97M-V on a cluster": -8.7}, "spread_in_decades": 2.4}]}, {"of": "Backwards from the path's end over the saddle.", "rates": [{"celsius": 25, "log10_per_second": {"r²SCAN+rVV10": -16.9, "CCSD(T) on a cluster": -21.9, "HSE06-D3(BJ)": -20.1, "rev-vdW-DF2": -13.8, "RPBE": -15.7, "ωB97M-V on a cluster": -19.3}, "spread_in_decades": 8.1}, {"celsius": 250, "log10_per_second": {"r²SCAN+rVV10": -4.1, "CCSD(T) on a cluster": -6.9, "HSE06-D3(BJ)": -5.9, "rev-vdW-DF2": -2.3, "RPBE": -3.4, "ωB97M-V on a cluster": -5.5}, "spread_in_decades": 4.6}, {"celsius": 600, "log10_per_second": {"r²SCAN+rVV10": 2.8, "CCSD(T) on a cluster": 1.1, "HSE06-D3(BJ)": 1.7, "rev-vdW-DF2": 3.9, "RPBE": 3.2, "ωB97M-V on a cluster": 2.0}, "spread_in_decades": 2.8}]}]}, "notes": ["Where two minima follow each other on the path, the saddle between them wasn't located. They can differ in conformation or in bonding.", "Si81–O78 parted between intermediate 1 and the path's end, along a rough scan that rose by 0.02 eV at most and stayed below the highest saddle."], "states": {"about": "All of these are r²SCAN+rVV10's, unless a key names another method. An atom's number is its place in the cell, and a bonded neighbour is any atom within about 1.3 times the sum of the covalent radii, which at a saddle can be a mere contact. Energies count from the surface before the step, with any arriving gas far away. An imaginary wavenumber is from DFT's curvature along a direction that the optimiser's model gave, so its size is roughly a lower limit. Stiff vibrations are the harmonic ones above 1300 cm⁻¹, of the atoms around the reacting bonds alone. A slab's gap and edges are those of the whole thin slab at its k-points, surface states and underside included, so they aren't the material's own. Where a molecule has no bound empty level, its LUMO is a state of its box. The dipole is the whole cell's, and is positive where its positive end is on top. Bader's charges are from VASP's smooth valence density, in basins that critic2 found, and in tests lay up to 0.23 e from those of our DFT code (about 6% of Si's, and 10% of H's). ", "in_order": [{"state": "the surface before the step", "is": "a minimum", "lengths_Å": {"Si81–O78": 1.62}, "stiff_vibrations_per_cm": [3529], "bonded_neighbours_Å": {"O78": "Si81 1.62, Si54 1.62", "Si81": "F112 1.59, O78 1.62, O57 1.62, N85 1.69"}, "bader_charges_e": {"O78": -1.63, "Si81": 3.23}, "gap_eV": {"r²SCAN+rVV10": 5.99, "HSE06-D3(BJ)": 6.91}, "band_edges_from_the_vacuum_eV": {"r²SCAN+rVV10": {"highest_filled": -7.45, "lowest_empty": -1.46}, "HSE06-D3(BJ)": {"highest_filled": -8.25, "lowest_empty": -1.34}}, "dipole_e_Å": 0.03, "angles_deg": {"Si81–O78–Si54": 139}}, {"state": "the arriving gas", "is": "a molecule of CH₃F", "lengths_Å": {"F117–C113": 1.39}, "stiff_vibrations_per_cm": [1467, 1481, 1483, 3018, 3108, 3110], "bonded_neighbours_Å": {"C113": "H116 1.09, H114 1.09, H115 1.09, F117 1.39", "F117": "C113 1.39"}, "bader_charges_e": {"C113": 0.56, "F117": -0.67}, "homo_lumo_gap_eV": {"r²SCAN+rVV10": 8.3, "HSE06-D3(BJ)": 9.04}}, {"state": "the adsorbed complex", "is": "a minimum off the path, the lowest that was found with the gas whole, which may lie at another site", "energy_eV": -0.46, "lengths_Å": {"F117–C113": 1.42, "F117–H102": 1.75, "F117–O98": 2.7}, "stiff_vibrations_per_cm": [1455, 1471, 1480, 3049, 3150, 3172, 3530], "bonded_neighbours_Å": {"O98": "H102 0.97, Si74 1.62", "H102": "O98 0.97", "C113": "H116 1.09, H115 1.09, H114 1.09, F117 1.42", "F117": "C113 1.42"}, "bader_charges_e": {"O98": -1.49, "H102": 0.69, "C113": 0.44, "F117": -0.68, "sum over the atoms from the gas": 0.01}, "gap_eV": {"r²SCAN+rVV10": 5.99, "HSE06-D3(BJ)": 6.93}, "dipole_e_Å": 0.05}, {"state": "the path's start", "is": "a minimum", "energy_eV": -0.27, "lengths_Å": {"Si81–F117": 3.24, "O78–C113": 4.24, "F117–C113": 1.41, "Si81–O78": 1.62}}, {"state": "the saddle", "is": "a saddle", "energy_eV": 2.84, "lengths_Å": {"Si81–F117": 1.73, "O78–C113": 2.36, "F117–C113": 2.18, "Si81–O78": 1.75}, "angles_deg": {"C113–F117–Si81": 93, "O78–Si81–F117": 82, "F117–C113–O78": 60, "Si81–O78–C113": 86}, "imaginary_wavenumber_per_cm": 347, "stiff_vibrations_per_cm": [1414, 1447, 3085, 3278, 3305, 3493], "bonded_neighbours_Å": {"O78": "Si54 1.63, Si81 1.75", "Si81": "O57 1.65, O78 1.75, F112 1.69, F117 1.73, N85 1.73", "C113": "H116 1.08, H114 1.08, H115 1.08", "F117": "Si81 1.73"}, "bader_charges_e": {"O78": -1.52, "Si81": 3.24, "C113": -0.03, "F117": -0.8, "sum over the atoms from the gas": -0.14}, "gap_eV": {"r²SCAN+rVV10": 1.93, "HSE06-D3(BJ)": 3.01}, "dipole_e_Å": 0.31}, {"state": "intermediate 1", "is": "a minimum", "energy_eV": 1.02, "lengths_Å": {"Si81–F117": 1.63, "O78–C113": 1.48, "F117–C113": 2.57, "Si81–O78": 2.06}}, {"state": "the path's end", "is": "a minimum", "energy_eV": 0.98, "lengths_Å": {"Si81–F117": 1.6, "O78–C113": 1.44, "F117–C113": 2.58, "Si81–O78": 2.8}, "stiff_vibrations_per_cm": [1465, 1483, 1554, 3075, 3163, 3218, 3479], "bonded_neighbours_Å": {"O78": "C113 1.44, Si54 1.63", "Si81": "F112 1.59, F117 1.60, O57 1.61, N85 1.69", "C113": "H116 1.08, H114 1.08, H115 1.09, O78 1.44", "F117": "Si81 1.60"}, "bader_charges_e": {"O78": -1.39, "Si81": 3.23, "C113": 0.48, "F117": -0.85, "sum over the atoms from the gas": -0.27}, "gap_eV": {"r²SCAN+rVV10": 5.91, "HSE06-D3(BJ)": 6.76}, "dipole_e_Å": 0.14}]}, "structures": {"about": "Positions in Å of the reacting groups and the atoms that hold them, with the vacuum along +z. The minima and saddles are r²SCAN+rVV10's. The slab is periodic in its plane, so two bonded atoms may be printed a cell apart.", "the path's start": "Si54 4.55 0.37 11.25; O57 7.33 -1.52 11.60; O78 5.67 0.34 12.42; Si81 7.07 -0.41 12.74; N85 8.35 0.66 12.95; F112 6.79 -1.20 14.10; C113 6.35 2.94 15.71; H114 6.48 2.91 16.79; H115 5.31 3.09 15.44; H116 6.98 3.71 15.26; F117 6.75 1.69 15.20", "the saddle": "Si54 4.82 0.41 11.35; O57 7.22 -1.67 11.69; O78 6.16 0.51 12.27; Si81 7.23 -0.67 13.01; N85 8.60 0.38 13.06; F112 7.86 -1.86 14.02; C113 6.29 1.68 14.31; H114 6.98 1.39 15.09; H115 5.22 1.63 14.51; H116 6.65 2.30 13.51; F117 6.12 -0.49 14.32", "the path's end": "Si54 4.74 0.56 11.38; O57 7.52 -1.77 11.93; O78 6.00 0.85 12.37; Si81 7.81 -1.05 13.34; N85 8.67 0.39 13.12; F112 8.64 -1.87 14.42; C113 5.85 1.34 13.71; H114 6.77 1.16 14.26; H115 5.02 0.86 14.23; H116 5.70 2.42 13.71; F117 6.40 -1.14 14.10"}, "run_times": ["relaxations with the learned potential PET-MAD and D3(BJ) (112 atoms): 58 s on 8 vCPUs (Intel Xeon).", "search for the lowest product with the learned potential PET-MAD and D3(BJ) (117 atoms): 553 s on 16 vCPUs (AMD EPYC).", "search for the step's paths with the learned potential PET-MAD and D3(BJ) (117 atoms): 15,269 s on 16 vCPUs (AMD EPYC).", "starts for a second search with the learned potential PET-MAD and D3(BJ) (117 atoms): 334 s on 8 vCPUs (Intel Xeon).", "searches for saddles and their ends with a learned potential, and not DFT (117 atoms): 115 s on one shared H100.", "single points on a second search's paths with the learned potential PET-MAD and D3(BJ) (117 atoms): 62 s on 4 vCPUs (AMD EPYC).", "first guesses at the step's saddles with the learned potential PET-MAD and D3(BJ) (117 atoms): 496 s on 16 vCPUs (AMD EPYC).", "relaxations with a learned potential, and not DFT (117 atoms): 60 s on one shared H100.", "checks of the proposed structures with the learned potential PET-MAD and D3(BJ) (117 atoms): 23 s on 8 vCPUs (AMD EPYC).", "single points of a molecule or a capped cluster in HSE06-D3(BJ), ωB97M-V, r²SCAN+rVV10, in a triple-zeta basis, in PySCF, 5 runs (5 to 17 atoms): 17 to 114 s each on 8 vCPUs (AMD EPYC, Intel Xeon).", "CCSD(T) of a molecule or a capped cluster in a triple-zeta basis, with MP2 in a quadruple-zeta one, in PySCF, 2 runs (5 to 12 atoms): 13 to 96 s each on 8 vCPUs (AMD EPYC).", "CCSD(T) of a molecule or a capped cluster in a triple-zeta basis, with MP2 in a quadruple-zeta one, in PySCF, 3 runs (17 atoms): 443 to 488 s each on 16 vCPUs (AMD EPYC, Intel Xeon)."]}